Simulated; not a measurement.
{"material": "amorphous Sn₇₀Si₃₀ oxide", "family": "amorphous oxide semiconductors", "design": {"base": "Sn", "second": "Si", "second_percent": 30, "third": null, "third_percent": 0, "fourth": null, "fourth_percent": 0}, "nominal_atomic_percent": {"O": 66.67, "Si": 10.0, "Sn": 23.33}, "method": "One cell of this glass, which learned potentials quenched from the melt and DFT then relaxed. One cell's values scatter about the glass's. Springs kept the hot anions from pairing. So fast a quench leaves more disorder than a real glass has, and the composition may really crystallise or unmix. VASP then calculated the cells in r²SCAN+rVV10 at one k-point, without spin. A cell counts as relaxed if no force is over 0.15 eV/Å. A learned potential proposes how the ions follow a strain or a field, and directions in which it slides are pinned. That can leave one cell's modulus a fifth too high. The moduli are Voigt's averages, an upper bound. Neighbours are counted within 1.32 times the cation's usual distance to its three nearest anions, and their means are over the cations. The mean bond length averages each kind of bond's median. The formation energy is from the elements' crystals and molecules, whose runs had their own cutoff and k-meshes, with no correction. The electrons' responses are plain r²SCAN's. ε∞ is from our DFT code, by perturbation theory on a 3×3×3 mesh, with the cells as VASP had relaxed them. The ions' part of κ is VASP's, with Born charges from a finite field at one k-point. The spectrum is VASP's, of independent electrons on a 3×3×3 mesh, with the empty bands raised by HSE06's shift. Tauc's line is fitted where α is 30,000 to 200,000 per cm, and no gap is given where it ends well below the cells' lowest transitions. The index is at 633 nm, from our DFT code's ε∞, with that spectrum's dispersion.", "check_against_measurements": {"summary": "Against measurements on dense films and bulk glasses of oxides and oxynitrides, this method's mean error, and its root-mean-square error in a change, were: density 1% low and 5% (45 cases); Young's modulus 18% low and 21% (29 cases); index 1% high and 3% (34 cases); dielectric constant κ 3% low and 37% (76 cases); Tauc gap 13% low and 23% (31 cases, and 1 with no value). Over amorphous materials of all sorts, they were 1% high and 2% for 50 bond lengths, and 1% high and 13% for 53 coordination numbers. No formation energy or thermal conductivity was compared. Those cases had ε∞ from VASP's finite field at one k-point, so the index and κ with our DFT code's ε∞ haven't been compared with measurements.", "properties": {"density": {"bar": "met", "least_change_taken_as_resolved": "12%"}, "Young's modulus": {"bar": "missed, with an error in a change of 21% (23% among films), against a bar of 11% and 64% for predicting no change", "least_change_taken_as_resolved": "26%"}, "refractive index": {"bar": "missed, with an error in a change of 4.1% among films, against a bar of 3.5% and 19% for predicting no change", "least_change_taken_as_resolved": "7%"}, "dielectric constant κ": {"bar": "missed, with an error in a change of 37% (45% among films), against a bar of 15% and 90% for predicting no change", "least_change_taken_as_resolved": "57%"}, "mean bond length": {"bar": "missed, with an error in a change of 2.7% among films, against a bar of 2% and 22% for predicting no change", "least_change_taken_as_resolved": "4%"}, "mean coordination number": {"bar": "missed, with an error in a change of 13% (15% among films), against a bar of 10% and 69% for predicting no change", "least_change_taken_as_resolved": "17%"}}}, "atoms_in_the_cell": {"O": 66, "Si": 10, "Sn": 23}, "density_g_per_cm3": 5.392, "youngs_modulus_gpa": 105.272, "mean_coordination": 5.273, "mean_bond_length_angstrom": 1.971, "formation_energy_ev_per_atom": -2.044, "static_dielectric_constant": 13.052, "refractive_index": 1.963, "bulk_modulus_gpa": 86.595, "shear_modulus_gpa": 40.571, "electronic_dielectric_constant": 3.709, "hse06_gap_between_levels_at_gamma_ev": 2.649, "failures": [], "structure_from_the_learned_potential": {"cubic_cell_side_angstrom": 10.806, "positions_angstrom": {"O": [[8.538, 7.842, 1.526], [6.309, 4.874, 8.297], [8.829, 0.908, 9.97], [9.378, 4.117, 5.92], [3.004, 2.48, 3.873], [10.113, 7.264, 5.571], [8.422, 10.138, 2.724], [3.911, 6.572, 8.194], [5.342, 2.008, 7.477], [10.639, 7.734, 10.051], [5.421, 6.559, 3.213], [2.636, 7.245, 2.092], [9.882, 3.281, 0.018], [7.435, 9.744, 0.059], [4.277, 9.831, 10.714], [1.186, 4.66, 6.08], [5.908, 2.406, 4.7], [10.795, 5.856, 1.652], [4.172, 1.963, 1.052], [6.16, 8.18, 8.776], [4.759, 0.383, 3.084], [2.435, 8.076, 10.103], [10.092, 10.062, 4.918], [10.324, 10.344, 7.606], [7.476, 10.593, 8.037], [0.213, 1.971, 9.038], [5.638, 4.174, 2.503], [8.111, 5.198, 1.581], [3.384, 4.746, 0.96], [8.092, 3.671, 3.592], [3.935, 1.07, 5.722], [1.493, 3.309, 1.822], [7.762, 7.242, 4.277], [0.308, 3.318, 4.087], [7.884, 6.301, 6.745], [2.135, 7.078, 5.279], [6.935, 3.53, 0.008], [2.858, 1.366, 8.178], [8.272, 6.038, 9.783], [5.382, 6.711, 0.279], [1.097, 7.937, 7.642], [8.105, 1.227, 5.211], [3.807, 4.906, 5.846], [1.844, 10.299, 5.93], [2.694, 9.888, 2.103], [1.178, 10.012, 9.304], [7.84, 3.014, 7.688], [6.923, 1.414, 1.946], [5.447, 7.665, 5.963], [4.528, 10.209, 7.669], [0.132, 10.17, 1.053], [0.302, 2.08, 6.346], [9.75, 1.626, 1.993], [8.076, 8.795, 6.4], [1.502, 4.08, 9.956], [6.179, 9.221, 2.183], [6.23, 9.954, 5.039], [0.966, 8.831, 3.609], [2.605, 4.994, 3.762], [6.276, 4.822, 5.273], [1.253, 0.929, 3.378], [3.605, 8.925, 4.109], [1.753, 1.22, 0.195], [10.3, 4.573, 8.431], [4.497, 3.681, 9.806], [6.202, 0.969, 9.976]], "Si": [[2.319, 5.514, 5.324], [0.073, 3.531, 5.698], [8.544, 7.363, 5.719], [7.541, 0.055, 9.677], [1.021, 8.319, 9.165], [0.058, 3.548, 9.499], [4.161, 0.933, 7.294], [1.468, 2.584, 3.259], [2.442, 8.526, 2.974], [7.715, 9.183, 1.582]], "Sn": [[3.06, 0.224, 4.247], [8.893, 10.655, 6.401], [4.463, 7.758, 9.696], [2.842, 2.954, 0.046], [0.803, 8.545, 5.759], [7.607, 3.205, 5.588], [2.26, 10.06, 0.197], [6.125, 9.209, 7.129], [7.139, 5.517, 3.333], [5.607, 8.313, 3.996], [10.414, 10.474, 2.992], [8.412, 5.016, 8.14], [10.502, 1.167, 0.137], [1.092, 0.722, 7.592], [6.165, 2.877, 8.996], [9.467, 6.544, 0.392], [4.521, 3.81, 4.164], [6.617, 0.725, 3.822], [5.294, 0.394, 1.037], [5.362, 4.797, 0.549], [8.321, 3.103, 1.569], [1.835, 5.438, 1.915], [5.285, 5.914, 6.949]]}}, "structure_relaxed_by_dft": {"cubic_cell_side_angstrom": 10.78, "positions_angstrom": {"O": [[8.559, 7.848, 1.553], [6.311, 4.85, 8.273], [8.776, 0.944, 9.973], [9.342, 4.103, 5.886], [3.016, 2.435, 3.659], [10.091, 7.242, 5.571], [8.37, 10.132, 2.75], [3.965, 6.56, 8.195], [5.338, 2.064, 7.422], [10.617, 7.699, 10.027], [5.398, 6.531, 3.216], [2.667, 7.209, 2.128], [9.856, 3.3, 0.007], [7.437, 9.724, 0.065], [4.256, 9.817, 10.683], [1.19, 4.607, 6.081], [5.877, 2.327, 4.705], [0.015, 5.902, 1.682], [4.168, 1.984, 1.028], [6.118, 8.336, 8.807], [4.767, 0.377, 3.101], [2.438, 8.015, 10.111], [10.068, 10.012, 4.917], [10.326, 10.283, 7.611], [7.465, 10.614, 7.999], [0.212, 1.94, 9.027], [5.615, 4.153, 2.507], [8.113, 5.196, 1.597], [3.363, 4.724, 0.928], [8.057, 3.625, 3.581], [3.585, 1.394, 5.777], [1.421, 3.315, 1.76], [7.74, 7.216, 4.268], [0.321, 3.29, 4.077], [7.848, 6.305, 6.744], [2.15, 7.034, 5.259], [6.928, 3.516, 0.016], [2.867, 1.363, 8.294], [8.271, 6.03, 9.755], [5.413, 6.687, 0.291], [1.132, 7.868, 7.625], [8.122, 1.217, 5.189], [3.805, 4.85, 5.848], [1.855, 10.261, 5.926], [2.696, 9.859, 2.101], [1.225, 9.957, 9.264], [7.846, 2.978, 7.677], [6.906, 1.417, 1.91], [5.433, 7.647, 5.962], [4.482, 10.266, 7.408], [0.104, 10.119, 1.048], [0.251, 2.039, 6.348], [9.73, 1.63, 1.999], [8.052, 8.794, 6.384], [1.513, 4.071, 9.863], [6.149, 9.19, 2.167], [6.2, 9.942, 5.017], [0.96, 8.788, 3.603], [2.608, 4.94, 3.765], [6.268, 4.783, 5.264], [1.224, 0.904, 3.377], [3.592, 8.934, 4.132], [1.739, 1.206, 0.242], [10.282, 4.543, 8.365], [4.494, 3.665, 9.752], [6.156, 0.949, 9.932]], "Si": [[2.322, 5.466, 5.325], [0.063, 3.498, 5.683], [8.521, 7.358, 5.71], [7.512, 0.054, 9.648], [1.044, 8.259, 9.148], [0.056, 3.533, 9.457], [4.106, 1.049, 7.261], [1.432, 2.554, 3.181], [2.448, 8.506, 2.986], [7.691, 9.162, 1.582]], "Sn": [[3.067, 0.275, 4.269], [8.906, 10.644, 6.407], [4.47, 7.747, 9.71], [2.832, 2.933, 10.762], [0.826, 8.501, 5.755], [7.575, 3.164, 5.584], [2.243, 10.025, 0.208], [6.102, 9.229, 7.084], [7.118, 5.488, 3.339], [5.572, 8.29, 3.989], [10.391, 10.415, 2.997], [8.401, 5.003, 8.112], [10.468, 1.164, 0.146], [1.119, 0.705, 7.585], [6.177, 2.861, 8.98], [9.448, 6.525, 0.412], [4.494, 3.729, 4.153], [6.672, 0.689, 3.776], [5.263, 0.402, 1.041], [5.337, 4.766, 0.55], [8.304, 3.096, 1.559], [1.845, 5.412, 1.932], [5.289, 5.876, 6.91]]}}, "run_times": ["melt and quench on the learned potential PET-MAD-S 1.6, 6 runs (99 to 102 atoms): 2,658 to 4,437 s each on 16 vCPUs (AMD EPYC, Intel Xeon).", "r²SCAN response to a field in our DFT code, 4 runs (99 to 102 atoms): 25 to 31 s each on one H100."]}